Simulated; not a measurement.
{"formula": "Ca11Fe2N10", "space_group": "Cm", "property": "band gap", "method": {"name": "HSE06, without phonons or spin–orbit coupling", "program": "dft", "known_error": "In our tests on 44 magnetic insulators of 3d metals, HSE06 missed the measured gap, mostly an edge of absorption, by 0.7 eV on average, and was usually too wide."}, "notes": ["HSE06 can open a false gap in a magnetic chalcogenide, pnictide or intermetallic compound of V, Cr, Fe, Co or Ni that is really a metal, or make a real gap far too wide: in one of our tests three times the measured one.", "Coordinates of k are in the reciprocal axes of the conventional cell.", "The remaining notes are on the crystal's structure and ground state.", "r²SCAN can choose the wrong magnetic order, or give one to a crystal that really has none."], "caution": "The crystal's structure or ground state is in some doubt; see the notes after the results.", "values": {"band_gap_eV": 1.6, "gap_type": "direct", "valence_top_at": "zone-boundary point k = (0, 1, 0)", "conduction_bottom_at": "zone-boundary point k = (0, 1, 0)", "least_direct_gap_eV": 1.6}, "structure": {"cell": {"a": 6.299, "b": 10.379, "c": 12.312, "beta": 94.23}, "sites": [["Ca", "2a", 0, 0, 0], ["Ca", "2a", -0.201, 0, 0.6349], ["Ca", "2a", 0.2263, 0, 0.256], ["Ca", "4b", 0.2058, 0.2082, 0.5021], ["Ca", "4b", 0.3261, 0.3067, 0.2484], ["Ca", "4b", 0.4046, 0.1952, 1.0167], ["Ca", "4b", 0.2531, 0.1994, 0.7562], ["Fe", "2a", 0.6388, 0, 0.3856], ["Fe", "2a", 0.5814, 0, 0.8781], ["N", "2a", 0.3119, 0, 0.8886], ["N", "2a", 0.9039, 0, 0.3644], ["N", "4b", 0.1147, 0.1661, 0.1318], ["N", "4b", -0.0391, 0.1978, 0.6321], ["N", "4b", 0.2128, 0.3578, 0.9023], ["N", "4b", 0.5015, 0.1433, 0.3692]], "relaxed_in": "r²SCAN", "starting_structure": "a calculated one from the Materials Project"}, "ground_state": {"method": "r²SCAN", "program": "dft", "energy_above_hull_meV_per_atom": 38, "band_gap_eV": 0.81, "magnetic_order": "ferrimagnetic", "kind_of_order_is_decided_in_this_method": false}, "notes_on_the_results": {"notes": ["Both edges belong to the spin of the positive moments.", "The remaining notes are on the crystal's structure and ground state.", "The crystal's relaxation moved far from the starting structure.", "The magnetic order is undecided, since the lowest states are too close to rank with confidence. Its opposed Fe moments are equal, as in an antiferromagnet, and it counts as ferrimagnetic only because no symmetry relates their sites.", "The gap depends on the order: in r²SCAN and on the same k-points, another state, with a net moment of 4.0 μB per formula unit, has a gap that is 0.06 eV narrower."]}, "run_times": {"this_property": ["HSE06 single point with band energies (23 atoms, 24 k-points, bands at 2 k-points, spin-polarised): 94 s on 16 vCPUs (AMD EPYC)."]}}